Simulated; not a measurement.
{"formula": "Mg2Rh4Zn3", "space_group": "C2/m", "property": "electric field gradients and quadrupole couplings", "method": {"name": "r²SCAN", "program": "dft", "known_error": "In our tests on 74 crystals, 83 quadrupole couplings of various elements lay typically 10% from the measured ones, and within 25% four times in five, though small ones can be far off."}, "notes": ["The gradients are for atoms at rest. Vzz is the tensor's principal value of largest size. A coupling is the size of eQVzz/h, for the isotope's tabulated quadrupole moment Q (Stone, IAEA, INDC(NDS)-0833, 2021). A site's number counts its element's sites in the structure's order."], "caution": "Some of these results are doubtful; see the notes after them.", "values": {"sites": {"Mg": {"Vzz_1e21_V_per_m2": 0.77, "asymmetry": 0.49, "isotope": "25Mg", "quadrupole_coupling_size_MHz": 3.72, "highest_NQR_line_MHz": 1.07}, "Rh1": {"Vzz_1e21_V_per_m2": -1.42, "asymmetry": 0.39}, "Rh2": {"Vzz_1e21_V_per_m2": 1.82, "asymmetry": 0.6}, "Zn1": {"Vzz_1e21_V_per_m2": -0.81, "asymmetry": 0.87, "Vzz_axis": "along b", "isotope": "67Zn", "quadrupole_coupling_size_MHz": 2.38, "highest_NQR_line_MHz": 0.643}, "Zn2": {"Vzz_1e21_V_per_m2": -1.86, "asymmetry": 0.89, "Vzz_axis": "towards a neighbouring Zn", "isotope": "67Zn", "quadrupole_coupling_size_MHz": 5.5, "highest_NQR_line_MHz": 1.48}}}, "structure": {"cell": {"a": 7.829, "b": 4.132, "c": 7.952, "beta": 98.35}, "sites": [["Mg", "4i", 0.313, 0, 0.7799], ["Rh", "4i", 0.0301, 0, 0.3442], ["Rh", "4i", 0.3472, 0, 0.1099], ["Zn", "2a", 0, 0, 0], ["Zn", "4i", 0.3498, 0, 0.4321]], "relaxed_in": "r²SCAN", "starting_structure": "a calculated one from the Alexandria database"}, "ground_state": {"method": "r²SCAN", "program": "dft", "energy_above_hull_meV_per_atom": 67, "magnetic_order": "none"}, "notes_on_the_results": {"notes": ["At Mg, Rh1 and Rh2, a coarser mesh of k-points may change the gradient by up to a quarter, or by 0.04 × 10²¹ V/m² where it is small.", "Where the asymmetry is near 1, Vzz's sign and axis say little."]}, "run_times": {"this_property": ["r²SCAN single point with electric field gradients, 2 runs (9 atoms): 18 s (1,536 k-points) and 42 s (3,136 k-points) on 16 vCPUs."]}}